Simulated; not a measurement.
{"material": "amorphous SiO₂/largely crystalline HfO₂ with an oxide layer of 50% B and 50% Zr", "family": "dipole layers between amorphous silica and largely crystalline hafnia", "design": {"dopant": "B", "codopant": "Zr", "share": 50}, "added_cations_1e14_per_cm2": {"B": 3.63, "Zr": 3.63}, "method": "Learned potentials made this structure. NEP89 quenched the two films, and PET-MAD relaxed them, and then, with every mass set to 25 u, melted the middle of the stack at 5000 K, held it at 3200 K for 4.5 ps, cooled it to 1400 K in 9 ps and then to 100 K, and relaxed it. r²SCAN at 500 eV (PAW, Γ point, dipole correction) then relaxed it for up to 12 steps, towards 0.12 eV/Å. Atoms tagged 0 stayed where the potentials put them, and those tagged 2 moved as one body. The undoped stacks' and crystalline oxides' values were calculated beforehand in the DFT code, with the same PAW files. A threshold shift is the vacuum step of a blank, which is the same stack with a layer of HfO₂, less this stack's.", "check_against_measurements": "This method missed its check: for six elements, differences between mean shifts were 0.32 V off, where 0.25 was allowed and predicting no change gives 0.44. That supports a large change's direction, and not its size. The other quantities are unchecked. No measured shift was compared for B. No measured shift was compared for Zr.", "limits": "There is no silicon channel, gate metal or fixed charge, and the layer was put at the interface by hand. The potentials have no explicit long-range electrostatics. PET-MAD's energies favour large dipoles more than r²SCAN's do, so it probably exaggerates differences between layers. The slab's free faces can set its gap. The melt's height is fixed by an assumed volume for each oxide, which the added thickness mostly repeats.", "note": "This is one small glass. Its step scatters from glass to glass by 0.6 to 1.2 V, depending on the layer, so only the mean of many is a prediction. A state's shares are as the DFT code divides it among the atoms, and another division would give other shares.", "zero_of_the_shifts": "The blank only adds HfO₂ to HfO₂, which should shift nothing, yet its vacuum step lies 0.26 ± 0.05 V from that of the stack with no layer, for an unknown cause. So the zero of these shifts is unsure by about that much, and those from the blank were mostly more negative than the measured ones. This layer's mean shift is negative from the blank and positive from the stack with no layer, so the calculation doesn't show which way it moves a threshold.", "threshold_shift_of_all_cells_V": {"mean": -0.126, "standard_error": 0.064, "cells": 127, "mean_from_the_stack_with_no_layer": 0.138}, "r2SCAN": {"vacuum_step_hafnia_less_silica_eV": -1.751, "slab_gap_eV": 4.331, "highest_filled_state_shares": {"Si": 0.02, "O": 0.95, "Hf": 0.01, "Zr": 0.01, "B": 0.01}, "lowest_empty_state_shares": {"Si": 0.0, "O": 0.39, "Hf": 0.6, "Zr": 0.01, "B": 0.0}, "threshold_shift_V": 0.146, "largest_force_left_eV_per_angstrom": 0.085, "dopants": {"B": {"effective_coordination_number": 2.96, "oxygen_bond_angstrom": 1.371, "share_of_its_oxygens_on_Si": 0.42, "share_of_its_oxygens_on_Hf": 0.42}, "Zr": {"effective_coordination_number": 4.54, "oxygen_bond_angstrom": 2.024, "share_of_its_oxygens_on_Si": 0.17, "share_of_its_oxygens_on_Hf": 0.67}}, "Si_O_Si_bridges": 41, "oxygens_on_one_Si": 14, "O_O_bonds": 0}, "structure_from_the_learned_potentials": {"cell_angstrom": [10.5, 10.5, 29.0], "elements": "Si Si O O Si O O Si O Si Si Si O O O O Si Si O O O O Si O O O O O Si O Si O O O O O Si O Si O Si O O O O O O O O O Si O Si Si Si Si O Si O O O O O Si Si O O O O O O Si O Hf O Hf O O O O O O O O O Hf O Hf Hf O O O O O O Hf Hf O Hf Hf O O O O O O Hf Hf O Hf Hf Hf O O Hf O Hf O O Hf O Hf O O Hf Hf O Hf O O O O O O Hf O O O O Hf O Hf O O O O O O O Zr O Zr O Zr B O O O B B O B Zr O O O", "tags": "0110000100011010001011010101101001010110101110000001011100011110110101012221211111212112122112121111211222211121222122222222121122211122112211111111111111111111111111", "positions_angstrom": [[4.136, 7.156, 6.321], [5.898, 9.464, 13.475], [5.792, 2.44, 12.796], [8.192, 3.64, 8.639], [0.783, 10.255, 5.973], [3.46, 0.611, 9.005], [5.888, 6.121, 8.54], [2.257, 4.067, 12.4], [10.328, 5.417, 7.918], [1.398, 2.364, 6.466], [1.23, 7.497, 5.892], [8.508, 5.547, 16.661], [8.587, 9.237, 11.182], [1.045, 3.868, 6.042], [2.28, 2.966, 9.533], [9.166, 0.664, 8.838], [3.33, 0.616, 7.398], [4.938, 7.411, 8.936], [2.946, 9.144, 10.587], [4.761, 0.127, 6.858], [1.336, 2.737, 12.282], [7.93, 7.056, 16.682], [5.347, 4.935, 7.517], [3.402, 0.902, 11.749], [4.253, 4.158, 8.427], [6.587, 8.342, 14.427], [7.31, 9.97, 7.074], [1.248, 6.371, 9.94], [9.195, 7.803, 10.88], [4.71, 5.647, 6.202], [8.658, 2.255, 9.523], [0.608, 2.029, 7.847], [0.932, 1.259, 5.337], [1.234, 0.65, 10.177], [3.703, 7.352, 7.88], [3.322, 4.433, 11.201], [5.804, 9.42, 7.142], [5.036, 2.744, 10.306], [7.789, 5.419, 12.193], [8.168, 1.87, 6.692], [0.962, 2.064, 9.446], [9.794, 10.191, 6.569], [9.169, 0.728, 12.357], [4.824, 8.708, 12.52], [2.624, 7.233, 12.2], [0.265, 6.257, 5.449], [1.03, 7.616, 7.521], [5.348, 8.243, 6.074], [2.071, 10.156, 6.991], [5.714, 8.797, 8.646], [7.937, 3.423, 7.066], [10.107, 2.66, 10.185], [8.584, 0.428, 7.316], [2.785, 0.223, 10.426], [3.738, 3.606, 9.852], [1.262, 6.631, 11.566], [6.418, 3.913, 6.889], [10.377, 4.962, 6.356], [2.784, 7.264, 5.464], [4.584, 7.171, 10.465], [0.006, 7.602, 11.827], [8.212, 6.543, 11.104], [7.546, 2.208, 10.702], [0.256, 6.779, 8.686], [3.775, 8.098, 11.501], [7.454, 6.304, 13.528], [2.973, 2.084, 6.768], [9.592, 7.706, 9.299], [0.846, 8.879, 5.122], [1.148, 5.258, 12.426], [8.918, 4.305, 6.111], [6.237, 3.017, 11.364], [3.565, 0.289, 23.814], [10.185, 7.286, 22.351], [6.051, 2.037, 22.051], [8.531, 5.581, 19.876], [6.049, 5.536, 22.058], [4.173, 7.273, 20.172], [8.034, 0.335, 15.458], [7.463, 3.787, 19.688], [7.082, 6.736, 19.292], [9.918, 2.543, 14.637], [0.8, 9.035, 22.058], [9.983, 3.812, 20.168], [0.797, 5.537, 22.064], [0.447, 7.222, 18.347], [10.335, 0.124, 16.503], [2.272, 2.038, 23.443], [4.123, 1.585, 13.439], [8.813, 3.786, 23.819], [8.774, 2.042, 21.855], [5.054, 0.072, 14.262], [10.06, 0.466, 20.106], [3.527, 2.044, 21.859], [4.941, 5.435, 18.215], [10.184, 3.787, 22.348], [3.439, 2.097, 19.635], [2.28, 0.484, 19.309], [0.887, 3.872, 18.572], [8.718, 2.024, 19.706], [6.05, 9.036, 22.055], [1.884, 5.746, 18.67], [3.074, 1.618, 15.176], [3.525, 9.035, 21.862], [3.563, 3.786, 23.817], [8.771, 5.536, 21.862], [2.271, 5.535, 23.447], [3.467, 9.178, 19.745], [5.045, 6.726, 16.296], [8.782, 9.126, 16.138], [2.271, 9.035, 23.446], [0.492, 10.436, 18.46], [8.814, 0.289, 23.809], [8.812, 7.286, 23.821], [7.52, 9.035, 23.443], [10.06, 6.934, 20.15], [10.188, 0.287, 22.342], [6.372, 3.785, 23.868], [3.522, 5.536, 21.861], [7.522, 2.038, 23.439], [3.562, 7.286, 23.816], [4.938, 0.287, 22.344], [6.374, 0.288, 23.868], [1.122, 3.785, 23.874], [3.511, 5.39, 19.8], [7.52, 5.535, 23.446], [0.633, 6.805, 16.35], [6.133, 3.594, 18.238], [1.125, 0.288, 23.869], [1.122, 7.289, 23.878], [6.372, 7.287, 23.871], [9.779, 8.802, 17.998], [4.664, 0.335, 20.2], [1.754, 8.669, 18.761], [4.934, 3.786, 22.343], [8.774, 9.033, 21.86], [4.784, 3.761, 20.1], [2.198, 3.698, 20.122], [0.8, 2.038, 22.055], [4.935, 7.284, 22.345], [7.538, 1.932, 17.812], [6.181, 7.592, 17.756], [7.161, 9.346, 17.426], [1.107, 4.45, 16.325], [2.473, 2.83, 17.829], [8.894, 8.061, 14.43], [9.54, 5.4, 18.026], [9.558, 5.247, 15.474], [6.533, 4.606, 11.534], [9.875, 2.562, 12.669], [3.139, 3.793, 13.744], [9.116, 1.732, 16.2], [4.86, 9.085, 18.322], [6.186, 0.304, 18.539], [8.291, 10.237, 12.081], [4.565, 4.297, 16.249], [7.034, 10.209, 12.613], [4.961, 1.953, 18.183], [0.324, 5.549, 15.967], [4.779, 5.529, 16.793], [7.34, 4.47, 16.837], [7.688, 7.535, 14.094], [2.82, 3.376, 15.808], [10.201, 2.157, 18.107], [8.874, 4.258, 12.461], [7.355, 0.578, 19.998]]}, "structure_after_r2SCAN": {"cell_angstrom": [10.5, 10.5, 29.0], "elements": "Si Si O O Si O O Si O Si Si Si O O O O Si Si O O O O Si O O O O O Si O Si O O O O O Si O Si O Si O O O O O O O O O Si O Si Si Si Si O Si O O O O O Si Si O O O O O O Si O Hf O Hf O O O O O O O O O Hf O Hf Hf O O O O O O Hf Hf O Hf Hf O O O O O O Hf Hf O Hf Hf Hf O O Hf O Hf O O Hf O Hf O O Hf Hf O Hf O O O O O O Hf O O O O Hf O Hf O O O O O O O Zr O Zr O Zr B O O O B B O B Zr O O O", "tags": "0110000100011010001011010101101001010110101110000001011100011110110101012221211111212112122112121111211222211121222122222222121122211122112211111111111111111111111111", "positions_angstrom": [[4.136, 7.156, 6.321], [5.874, 9.405, 13.454], [5.764, 2.365, 12.772], [8.192, 3.64, 8.639], [0.783, 10.255, 5.973], [3.46, 0.611, 9.005], [5.888, 6.121, 8.54], [2.241, 4.011, 12.396], [10.328, 5.417, 7.918], [1.398, 2.364, 6.466], [1.23, 7.497, 5.892], [8.403, 5.393, 16.632], [8.532, 9.163, 11.164], [1.045, 3.868, 6.042], [2.269, 2.96, 9.52], [9.166, 0.664, 8.838], [3.33, 0.616, 7.398], [4.938, 7.411, 8.936], [2.908, 9.114, 10.558], [4.761, 0.127, 6.858], [1.302, 2.693, 12.259], [7.824, 6.898, 16.632], [5.347, 4.935, 7.517], [3.381, 0.863, 11.731], [4.253, 4.158, 8.427], [6.53, 8.257, 14.401], [7.31, 9.97, 7.074], [1.249, 6.368, 9.94], [9.157, 7.736, 10.877], [4.71, 5.647, 6.202], [8.651, 2.244, 9.512], [0.608, 2.029, 7.847], [0.932, 1.259, 5.337], [1.216, 0.637, 10.159], [3.703, 7.352, 7.88], [3.326, 4.372, 11.216], [5.804, 9.42, 7.142], [5.021, 2.687, 10.272], [7.749, 5.345, 12.183], [8.168, 1.87, 6.692], [0.951, 2.061, 9.443], [9.794, 10.191, 6.569], [9.166, 0.649, 12.317], [4.798, 8.692, 12.477], [2.586, 7.232, 12.209], [0.265, 6.257, 5.449], [1.03, 7.616, 7.521], [5.348, 8.243, 6.074], [2.071, 10.156, 6.991], [5.714, 8.797, 8.646], [7.937, 3.423, 7.066], [10.095, 2.656, 10.182], [8.584, 0.428, 7.316], [2.761, 0.194, 10.404], [3.734, 3.578, 9.841], [1.24, 6.599, 11.568], [6.418, 3.913, 6.889], [10.377, 4.962, 6.356], [2.784, 7.264, 5.464], [4.546, 7.145, 10.45], [-0.039, 7.537, 11.832], [8.177, 6.478, 11.11], [7.535, 2.165, 10.686], [0.256, 6.779, 8.686], [3.735, 8.073, 11.48], [7.376, 6.202, 13.522], [2.973, 2.084, 6.768], [9.566, 7.662, 9.301], [0.846, 8.879, 5.122], [1.151, 5.219, 12.418], [8.918, 4.305, 6.111], [6.211, 2.95, 11.343], [3.48, 0.108, 23.794], [10.1, 7.105, 22.33], [5.966, 1.856, 22.03], [8.445, 5.413, 19.856], [5.963, 5.355, 22.037], [4.091, 7.098, 20.158], [7.941, 0.207, 15.449], [7.381, 3.617, 19.684], [6.99, 6.549, 19.256], [9.874, 2.384, 14.606], [0.714, 8.854, 22.038], [9.903, 3.643, 20.153], [0.712, 5.356, 22.043], [0.359, 7.06, 18.326], [10.236, -0.009, 16.487], [2.187, 1.856, 23.422], [4.094, 1.515, 13.422], [8.728, 3.604, 23.798], [8.689, 1.861, 21.834], [5.029, 0.011, 14.244], [9.981, 0.294, 20.083], [3.442, 1.863, 21.838], [4.84, 5.273, 18.184], [10.099, 3.606, 22.327], [3.354, 1.916, 19.608], [2.198, 0.305, 19.296], [0.805, 3.696, 18.571], [8.627, 1.853, 19.686], [5.964, 8.855, 22.035], [1.782, 5.577, 18.683], [3.002, 1.479, 15.135], [3.44, 8.854, 21.841], [3.478, 3.605, 23.796], [8.686, 5.355, 21.842], [2.186, 5.354, 23.427], [3.381, 9.004, 19.725], [4.967, 6.548, 16.252], [8.69, 8.997, 16.122], [2.185, 8.854, 23.425], [0.408, 10.269, 18.442], [8.728, 0.108, 23.788], [8.727, 7.106, 23.8], [7.435, 8.854, 23.423], [9.972, 6.763, 20.129], [10.103, 0.106, 22.321], [6.287, 3.604, 23.848], [3.437, 5.355, 21.84], [7.436, 1.856, 23.418], [3.477, 7.105, 23.795], [4.852, 0.106, 22.324], [6.289, 0.108, 23.848], [1.037, 3.604, 23.854], [3.428, 5.223, 19.776], [7.434, 5.354, 23.425], [0.54, 6.612, 16.343], [6.048, 3.424, 18.24], [1.04, 0.107, 23.848], [1.037, 7.108, 23.858], [6.286, 7.106, 23.85], [9.698, 8.641, 17.97], [4.58, 0.159, 20.181], [1.666, 8.5, 18.748], [4.849, 3.605, 22.323], [8.689, 8.852, 21.84], [4.707, 3.59, 20.077], [2.12, 3.514, 20.102], [0.715, 1.857, 22.035], [4.849, 7.103, 22.324], [7.448, 1.775, 17.806], [6.087, 7.417, 17.726], [7.073, 9.175, 17.412], [0.995, 4.262, 16.324], [2.374, 2.638, 17.81], [8.837, 7.941, 14.414], [9.423, 5.248, 18.005], [9.454, 5.069, 15.457], [6.5, 4.536, 11.516], [9.843, 2.491, 12.642], [3.092, 3.701, 13.751], [9.028, 1.606, 16.17], [4.772, 8.903, 18.306], [6.099, 0.131, 18.519], [8.266, 10.17, 12.059], [4.483, 4.116, 16.228], [7.023, 10.16, 12.621], [4.873, 1.787, 18.165], [0.222, 5.361, 15.955], [4.702, 5.352, 16.756], [7.241, 4.316, 16.837], [7.624, 7.43, 14.077], [2.729, 3.212, 15.804], [10.095, 2.001, 18.093], [8.846, 4.195, 12.463], [7.268, 0.407, 19.977]]}, "run_times": ["melt and quench of 2 cells with the learned potential PET-MAD, 64 runs (166 atoms): 2,030 to 6,661 s each on 4 vCPUs (AMD EPYC, Intel Xeon).", "r²SCAN relaxation, 127 runs (166 atoms): 93 to 760 s each on 16 vCPUs (AMD EPYC, Intel Xeon).", "HSE06 single point, 4 runs (166 atoms): 392 to 608 s each on 16 vCPUs (AMD EPYC)."]}